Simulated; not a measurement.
{"title": "NH₃(g) + H* → NH₂* + H₂(g), at a surface C atom at a step's edge on H-covered 4H-SiC(0001) with bilayer steps", "sort": "exchange with a surface group", "process": "epitaxy on 4H-SiC from the vapour, or its doping, pretreatment or contamination", "equation": "NH₃(g) + H* → NH₂* + H₂(g)", "surface": "H-covered 4H-SiC(0001) with bilayer steps: the face that ends in Si, with a strip of the top bilayer, four zigzag chains wide, that runs along ⟨11-20⟩ and repeats every eight. The slab is two atomic layers thinner between the strips. The site is at the edge that ends in atoms with one dangling bond each. At the other edge, a top atom of Si is bonded to the lower terrace, and one of C bears two H. The terraces are far narrower than an off-axis wafer's, and only one of the polytype's two sorts of bilayer is on top. Each dangling bond bears H. The site is a surface C atom at a step's edge. In the equation, * marks a group on the surface.", "molecules": ["ammonia"], "series": [{"series": "exchange with a surface group, as the face changes (reaction: NH₃(g) + H* → NH₂* + H₂(g); crystal: 4H-SiC; cover of the other sites: H)", "what_changes": "the face", "here": "(0001) with bilayer steps, at a surface C atom at a step's edge"}, {"series": "exchange with a surface group, as the reaction changes (crystal: 4H-SiC; face: (0001) with bilayer steps; cover of the other sites: H; at a surface C atom at a step's edge)", "what_changes": "the reaction", "here": "NH₃(g) + H* → NH₂* + H₂(g)"}], "method": {"slab": "The slab has 6 atomic layers, and was built at the bulk's r²SCAN+rVV10 lattice constants. Its lowest two layers are held, as is the underside's ending of H. The top's reconstruction and cover were chosen, and weren't tested against others. For this record DFT relaxed all but the 96 held atoms of the slab's 224 (Si₈₀C₈₀H₆₄), in a periodic cell of 12.30 by 21.30 Å at 90° (2.62 nm²) that is 20 Å high.", "dft": "Plane-wave PAW DFT in our DFT code, with a cutoff of 510 eV (around which the plane waves fade out), the single k-point (0.25, 0.25), Gaussian smearing of 0.02 eV and a dipole correction. Each gas is one molecule in a box, at the same cutoff. Structures were converged on r²SCAN+rVV10's own forces, to 0.03 eV/Å unless a doubt says otherwise, by our optimiser, in which a learned potential only chooses the next point. Each energy is then a single point with a search for lower electronic states, magnetic ones included. The values in HSE06-D3(BJ), rev-vdW-DF2, RPBE and ωB97M-V are such single points on r²SCAN+rVV10's structures, and not those methods' own minima or saddles. RPBE has no dispersion term, so can put a state that dispersion binds, as it does a large adsorbed molecule, far too high.", "search": "Paths were searched with the potential PET-MAD (PET-MAD-S 1.6, learned from r²SCAN without spin), with D3(BJ) added. From 1 choice of reacting atoms it relaxed 240 poses with the bonds half made, tried to climb from 7 of them to saddles, and drove the bonds from 78 other starts, and found 0 paths. A path, or another reaction altogether, may exist.", "zero_point_terms": "They are harmonic, from the vibrations of 11 atoms at and around the reacting bonds, with all the others held. Each is for r²SCAN+rVV10's own states, and needn't suit a method whose value is between others."}, "known_errors": ["This sort of step hasn't been checked against measurements. Where 17 of our saddles' energies from the gas were set against experiments, mostly for small molecules on silicon and metals, r²SCAN+rVV10 was off by 0.38 eV on average (70% of their mean size), and too low in 16. On the same structures the error was 0.30 eV (55%) in rev-vdW-DF2, 0.28 eV (51%) in RPBE.", "In 94 random steps of this kind, a second search with two to four times the tries found a path more than 0.1 eV lower, or one with no barrier, in 6, where barriers averaged 1.0 eV. Six slower ones hadn't ended, and neither search can find a mechanism that wasn't among its routes.", "On our structures, mostly of non-metals, VASP's single points repeated 133 of r²SCAN+rVV10's barriers to 0.008 eV on average (1% of their mean size), and 159 reaction energies to 0.012 eV (1%). A finer k-mesh moved such values by under 0.01 eV on average (under 1%), and by 0.17 eV at most.", "Energies are electronic ones, extrapolated to no smearing, with no zero-point, thermal or entropy terms and no spin–orbit coupling. They hold for this slab and coverage, and the slab's size wasn't varied for this case."], "reacting_bonds": {"where_the_product's_search_began": "the two bonds swap partners", "bonds_to_form": ["N225–C30", "H226–H223"], "bonds_to_break": ["N225–H226", "C30–H223"]}, "outcome": "No path for this step was found, so the barrier is unknown. One search ended thus: “The search with the potential found no path.” The product is the lowest that a separate search with the potential found, relaxed by DFT.", "values": [{"quantity": "barrier", "definition": "No path was found.", "eV": null}, {"quantity": "reaction energy", "definition": "The energy of the products apart less that of the reactants apart. It's negative where the step releases energy.", "eV": {"r²SCAN+rVV10": 1.47, "HSE06-D3(BJ)": 1.48, "rev-vdW-DF2": 1.33, "RPBE": 1.74, "ωB97M-V": 1.5}, "agreement": "The slab's 4 methods with dispersion agree on the sign, and span 0.17 eV, or 12% of r²SCAN+rVV10's value. RPBE, without dispersion, has the same sign as r²SCAN+rVV10.", "zero_point_term_to_add_eV": {"r²SCAN+rVV10": -0.2}}], "states": {"about": "All of these are r²SCAN+rVV10's, unless a key names another method. An atom's number is its place in the cell, and a bonded neighbour is any atom within about 1.3 times the sum of the covalent radii, which at a saddle can be a mere contact. Stiff vibrations are the harmonic ones above 1300 cm⁻¹, of the atoms around the reacting bonds alone. Bader's charges are left out where their basins were doubtful, and on a slab with covalent bonds between like atoms, where their signs can mislead. Löwdin's are on another scale, and are too positive by the electrons that their orbitals miss, as their mean shows. A slab's gap and edges are those of the whole thin slab at its k-points, surface states and underside included, so they aren't the material's own. Those points omit Γ, so they can overstate even the slab's gap, and serve only to compare states. Where a molecule has no bound empty level, its LUMO is a state of its box. The dipole is the whole cell's, and is positive where its positive end is on top.", "in_order": [{"state": "the surface before the step", "is": "a minimum", "lengths_Å": {"C30–H223": 1.1}, "stiff_vibrations_per_cm": [2171, 2179, 3015], "bonded_neighbours_Å": {"C30": "H223 1.10, Si14 1.87, Si15 1.87, Si46 1.88", "H223": "C30 1.10"}, "loewdin_charges_e": {"C30": -0.95, "H223": 0.21, "mean of all atoms": 0.04}, "gap_eV": {"r²SCAN+rVV10": 3.36, "HSE06-D3(BJ)": 3.98}, "band_edges_from_the_vacuum_eV": {"r²SCAN+rVV10": {"highest_filled": -5.94, "lowest_empty": -2.58}, "HSE06-D3(BJ)": {"highest_filled": -6.33, "lowest_empty": -2.34}}, "dipole_e_Å": -2.38}, {"state": "the arriving gas", "is": "a molecule of NH₃", "lengths_Å": {"N225–H226": 1.01}, "stiff_vibrations_per_cm": [1670, 1671, 3473, 3592, 3595], "bonded_neighbours_Å": {"N225": "H226 1.01, H227 1.01, H228 1.01", "H226": "N225 1.01"}, "loewdin_charges_e": {"N225": -0.82, "H226": 0.33, "mean of all atoms": 0.04}, "homo_lumo_gap_eV": {"r²SCAN+rVV10": 6.23, "HSE06-D3(BJ)": 6.76}}, {"state": "the surface after the step", "is": "a minimum", "lengths_Å": {"N225–C30": 1.5}, "stiff_vibrations_per_cm": [1641, 2153, 2163, 3435, 3522], "bonded_neighbours_Å": {"C30": "N225 1.50, Si15 1.88, Si14 1.88, Si46 1.90", "N225": "H227 1.01, H228 1.02, C30 1.50"}, "loewdin_charges_e": {"C30": -0.62, "N225": -0.58, "mean of all atoms": 0.04}, "gap_eV": {"r²SCAN+rVV10": 3.23, "HSE06-D3(BJ)": 3.96}, "band_edges_from_the_vacuum_eV": {"r²SCAN+rVV10": {"highest_filled": -5.78, "lowest_empty": -2.55}, "HSE06-D3(BJ)": {"highest_filled": -6.27, "lowest_empty": -2.31}}, "dipole_e_Å": -2.33}, {"state": "the leaving gas", "is": "a molecule of H₂", "lengths_Å": {"H226–H223": 0.74}, "stiff_vibrations_per_cm": [4429], "bonded_neighbours_Å": {"H223": "H226 0.74", "H226": "H223 0.74"}, "loewdin_charges_e": {"H223": 0.04, "H226": 0.04, "mean of all atoms": 0.04}, "homo_lumo_gap_eV": {"r²SCAN+rVV10": 10.91, "HSE06-D3(BJ)": 11.48}}]}, "structures": {"about": "Positions in Å of the reacting groups and the atoms that hold them, with the vacuum along +z. The slab is periodic in its plane, so two bonded atoms may be printed a cell apart. The minima and saddles are r²SCAN+rVV10's.", "the surface before the step": "Si14 3.07 8.77 12.75; Si15 6.15 8.77 12.75; C30 4.61 9.64 12.12; Si46 4.61 9.74 10.24; H223 4.61 10.65 12.54", "the surface after the step": "Si14 3.06 8.73 12.74; Si15 6.16 8.73 12.74; C30 4.61 9.64 12.17; Si46 4.60 9.76 10.27; N225 4.50 10.91 12.96; H227 5.19 11.60 12.68; H228 4.64 10.71 13.94"}, "run_times": ["relaxations with the learned potential PET-MAD and D3(BJ) (224 atoms): 48 s on 8 vCPUs (AMD EPYC).", "search for the step's paths with the learned potential PET-MAD and D3(BJ), 2 runs (228 atoms): 9,634 to 24,184 s each on 16 vCPUs (Intel Xeon).", "search for the lowest product with the learned potential PET-MAD and D3(BJ) (228 atoms): 542 s on 16 vCPUs (AMD EPYC).", "r²SCAN+rVV10 relaxation in our DFT code, with the learned potential PET-MAD choosing the steps, 2 runs (224 to 226 atoms): 69 to 136 s each on 16 vCPUs (AMD EPYC).", "r²SCAN+rVV10 single point in our DFT code, with a search for lower electronic states, 2 runs (224 to 226 atoms): 207 to 405 s each on 16 vCPUs (Intel Xeon).", "r²SCAN+rVV10 relaxation of a molecule in our DFT code, with the learned potential PET-MAD choosing the steps, 2 runs (2 to 4 atoms): 12 to 86 s each on 8 vCPUs (AMD EPYC, Intel Xeon).", "r²SCAN+rVV10 single point of a molecule in our DFT code, with a search for lower electronic states, 2 runs (2 to 4 atoms): 13 to 70 s each on 8 vCPUs (AMD EPYC, Intel Xeon).", "rev-vdW-DF2 single point of a molecule in our DFT code, with a search for lower electronic states, 2 runs (2 to 4 atoms): 10 to 32 s each on 8 vCPUs (AMD EPYC, Intel Xeon).", "RPBE single point of a molecule in our DFT code, with a search for lower electronic states, 2 runs (2 to 4 atoms): 6 to 20 s each on 8 vCPUs (AMD EPYC, Intel Xeon).", "HSE06-D3(BJ) single point of a molecule in our DFT code, with a search for lower electronic states, 2 runs (2 to 4 atoms): 11 to 35 s each on 8 vCPUs (AMD EPYC, Intel Xeon).", "ωB97M-V single point of a molecule in our DFT code, with a search for lower electronic states, 2 runs (2 to 4 atoms): 32 to 81 s each on 8 vCPUs (AMD EPYC, Intel Xeon).", "rev-vdW-DF2 single point in our DFT code, with a search for lower electronic states, 2 runs (224 to 226 atoms): 73 to 174 s each on 16 vCPUs (AMD EPYC, Intel Xeon).", "RPBE single point in our DFT code, with a search for lower electronic states, 2 runs (224 to 226 atoms): 55 to 430 s each on 16 vCPUs (AMD EPYC, Intel Xeon).", "HSE06-D3(BJ) single point in our DFT code, with a search for lower electronic states (224 atoms): 23 s on one H200.", "ωB97M-V single point in our DFT code, with a search for lower electronic states (224 atoms): 67 s on one H200.", "HSE06-D3(BJ) single point in our DFT code, with a search for lower electronic states (226 atoms): 1,279 s on 16 vCPUs (AMD EPYC).", "a run of our DFT code that needed more memory (226 atoms): 3,448 s on 16 vCPUs (Intel Xeon).", "ωB97M-V single point in our DFT code, with a search for lower electronic states (226 atoms): 2,695 s on 32 vCPUs (Intel Xeon).", "r²SCAN+rVV10 force constants by finite differences in our DFT code, 2 runs (224 to 226 atoms): 857 to 3,584 s each on 16 vCPUs (AMD EPYC, Intel Xeon).", "r²SCAN+rVV10 force constants by finite differences in our DFT code, 2 runs (2 to 4 atoms): 40 to 85 s each on 8 vCPUs (AMD EPYC, Intel Xeon)."]}